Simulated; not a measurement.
{"formula": "Cu2HfTeSeS", "space_group": "C2/m", "property": "relaxed structure and formation energy", "method": {"name": "r²SCAN", "program": "dft", "known_error": "On compounds other than oxides and halides in our tests, it missed measured formation enthalpies by 0.06 eV per atom and volumes by 1.6% on average. Its competing phases and elements may have used any of our builds. Put on one zero, their energies agreed within 0.13 meV per atom in nine of ten, but about one magnetic run in fifty ended in another state."}, "notes": ["A learned potential took the relaxation's first steps, and DFT finished it. No distortion of lower symmetry was looked for, except any that an order of spins or orbitals brings, so the crystal may be unstable against one.", "The values with spin–orbit coupling rest on a further run, with no atom moved. All the others leave it out.", "The hull is built from a list of measured and predicted phases of these elements, in the same method. Most of those were relaxed by a learned potential and then loosely by DFT, which in a few left the potential's cell as it was.", "In our tests the cohesive energies of 22 transition metals missed by 0.4 eV per atom on average, and a compound carries its elements' errors in proportion.", "A label such as Cu1 counts that element's sites, in the structure's order.", "Our list of phases has no other structure of this formula, so none was compared.", "r²SCAN puts Cu's and Ag's filled d levels too high, so such a compound's gap is typically 0.6 to 1.1 eV too narrow, and can close."], "caution": "Some of these results are doubtful; see the notes after them.", "values": {"formation_energy_eV_per_atom": -0.807, "energy_above_hull_meV_per_atom": 70, "cohesive_energy_eV_per_atom": 4.46, "band_gap_eV": 0.37, "gap_is_direct": false, "least_direct_gap_eV": 0.63, "density_g_per_cm3": 6.58, "volume_Å3_per_atom": 22.87, "magnetic_order": "none", "formation_energy_with_spin_orbit_eV_per_atom": -0.802, "band_gap_with_spin_orbit_eV": 0.33, "least_direct_gap_with_spin_orbit_eV": 0.58, "dimensions_of_bonding": 3, "is_polar": false, "nearest_neighbours_Å": {"Cu–S": 2.31, "Hf–S": 2.4, "Cu–Se": 2.49, "Cu–Te": 2.56}, "neighbours": {"Cu1": "2 S at 2.32 Å, 2 Se at 2.49 and 2.51 Å, 1 Cu at 2.64 Å and 2 Hf at 2.91 Å [CuS₂Se₂ tetrahedron, angles 104 to 116°]", "Cu2": "1 S at 2.31 Å, 3 Te (1 at 2.56 and 2 at 2.69 Å), 2 Cu at 2.60 Å and 1 Hf at 2.84 Å [CuSTe₃ tetrahedron, angles 93 to 121°]", "Hf": "1 S at 2.40 Å, 2 Se at 2.62 Å, 3 Cu (1 at 2.84 and 2 at 2.91 Å) and 3 Te (2 at 3.03 and 1 at 3.11 Å) [HfSSe₂Te₃ octahedron, angles 74 to 104°]", "Te": "3 Cu (1 at 2.56 and 2 at 2.69 Å) and 3 Hf (2 at 3.03 and 1 at 3.11 Å)", "Se": "2 Cu at 2.49 and 2.51 Å and 2 Hf at 2.62 Å", "S": "3 Cu (1 at 2.31 and 2 at 2.32 Å) and 1 Hf at 2.40 Å"}, "shortest_distances_of_other_pairs_Å": {"Hf–Hf": 3.91}, "lowest_mixture_of_other_formulas": [{"formula": "Cu7Te4", "space_group": "P-3m1", "share_of_atoms": 0.458, "formation_energy_eV_per_atom": -0.081, "structure_is_from": "OQMD"}, {"formula": "HfS2", "space_group": "P-3m1", "share_of_atoms": 0.25, "formation_energy_eV_per_atom": -1.804, "structure_is_from": "the Materials Project"}, {"formula": "HfSe2", "space_group": "P-3m1", "share_of_atoms": 0.25, "formation_energy_eV_per_atom": -1.554, "structure_is_from": "the Materials Project"}, {"formula": "Cu", "share_of_atoms": 0.042}], "energy_above_that_mixture_meV_per_atom": 70}, "structure": {"cell": {"a": 19.816, "b": 3.913, "c": 7.259, "beta": 102.79}, "sites": [["Cu", "4i", 0.0496, 0, 0.1552], ["Cu", "4i", 0.2893, 0, 0.5784], ["Hf", "4i", 0.3597, 0, 0.9642], ["Te", "4i", 0.252, 0, 0.2174], ["Se", "4i", 0.0745, 0, 0.8303], ["S", "4i", 0.4078, 0, 0.6891]], "relaxed_in": "r²SCAN", "before_relaxation": {"source": "a calculated one from the Open Quantum Materials Database", "space_group": "C2/m", "cell": {"a": 19.623, "b": 3.918, "c": 7.182, "beta": 99.93}, "sites": [["Cu", "4i", 0.0473, 0, 0.1644], ["Cu", "4i", 0.2928, 0, 0.5724], ["Hf", "4i", 0.3602, 0, 0.9552], ["Te", "4i", 0.2503, 0, 0.2143], ["Se", "4i", 0.079, 0, 0.8347], ["S", "4i", 0.4122, 0, 0.6751]]}}, "notes_on_the_results": {"notes": ["With a gap as narrow as this crystal's, r²SCAN can put the wrong valley lowest, as it does in Ge.", "Through its 2 Se and 2 S, Cu1 shares edges with 1 Cu and 2 Hf, and corners with 4 Cu (Cu–S–Cu 114 to 115°) and 2 Hf. Through its 3 Te and 1 S, Cu2 shares a face with 1 Hf, edges with 2 Cu, and corners with 4 Cu (Cu–S/Te–Cu 93 to 114°) and 7 Hf. Through its 3 Te, 2 Se and 1 S, Hf shares a face with 1 Cu, edges with 2 Cu and 4 Hf, and corners with 9 Cu.", "The formation energy is relative to fcc Cu, hcp Hf, trigonal Te, trigonal Se and orthorhombic S₈.", "No moments survive from a start with parallel spins.", "The band gap is indirect, from Γ to the zone-boundary point k = (0, 0, 0.5). The least direct gap lies at the zone-boundary point k = (1, 0, 0). Here k is in the reciprocal axes of the conventional cell."]}, "run_times": {"relaxation_and_ground_state": ["The learned potential PET-MAD, first guess at the structure, which DFT may not use (12 atoms): 14 s on 4 vCPUs (AMD EPYC).", "r²SCAN single point, 4 runs (12 atoms): from 26 s (60 k-points) to 60 s (150 k-points) on 4 vCPUs (Intel Xeon), summing to 2.9 min.", "r²SCAN relaxation (12 atoms, 80 k-points, 7 steps): 18 s on 16 vCPUs (Intel Xeon).", "r²SCAN single point with band energies (12 atoms, 96 k-points, bands at 139 k-points): 15 s on 16 vCPUs (Intel Xeon).", "r²SCAN single point with band energies (12 atoms, 96 k-points, bands at 15 k-points): 42 s on 4 vCPUs (Intel Xeon).", "r²SCAN+SOC single point with band energies (12 atoms, 60 k-points, bands at 12 k-points): 15 s on 16 vCPUs (AMD EPYC).", "Together these used 28 vCPU-minutes."]}}